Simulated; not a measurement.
{"formula": "C3H12BN", "space_group": "P2_1/c", "property": "relaxed structure and formation energy", "method": {"name": "r²SCAN+rVV10", "program": "dft", "known_error": "On molecular and organic crystals with hydrogen in our tests, none with a Hubbard U, it put 14 formation energies 0.1 eV per atom below their measured enthalpies, and made volumes 5% too small, on average. Its competing phases and elements may have used any of our builds. Put on one zero, their energies agreed within 0.13 meV per atom in nine of ten, but about one magnetic run in fifty ended in another state."}, "notes": ["The hull is built from a list of measured and predicted phases of these elements, in the same method. Most of those were relaxed by a learned potential and then loosely by DFT, which in a few left the potential's cell as it was.", "The formation energy leaves out zero-point energy, which matters with so much hydrogen, and in our tests those of compounds rich in N–H bonds lay 0.06 to 0.19 eV per atom below their measured enthalpies.", "The cohesive energy is relative to free atoms, and not to free molecules.", "An organic compound can lie far above the hull and still keep, since its bonds change only over high barriers.", "The groups are judged by their atoms' distances, and leave out bonds to metals.", "A label such as C1 counts that element's sites, in the structure's order.", "The formation energy is relative to graphite, H₂ molecules, α-rhombohedral B and N₂ molecules.", "In a crystal of molecules, the gap in r²SCAN+rVV10 was typically 35 to 45% narrower than by G₀W₀ in our tests."], "values": {"formation_energy_eV_per_atom": -0.219, "energy_above_hull_meV_per_atom": 174, "cohesive_energy_eV_per_atom": 3.88, "band_gap_eV": 6.64, "gap_is_direct": true, "least_direct_gap_eV": 6.64, "density_g_per_cm3": 0.9, "volume_Å3_per_atom": 7.92, "magnetic_order": "none", "covalent_groups_of_non_metals_per_formula_unit": {"C3H12BN": 1}, "dimensions_of_bonding": 0, "is_polar": false, "nearest_neighbours_Å": {"H–N": 1.02, "C–H": 1.09, "H–B": 1.21}, "neighbours": {"C1": "3 H at 1.09 Å and 1 C at 1.52 Å", "C2": "2 H at 1.09 and 1.10 Å (107° apart) and 2 C at 1.52 Å (C–C–C 111°)", "C3": "2 H at 1.09 Å (107° apart), 1 N at 1.48 Å and 1 C at 1.52 Å (N–C–C 112°)", "H1, H2, H3, H4, H5, H6 and H7": "1 C at 1.09 to 1.10 Å", "H8, H9 and H11": "1 B at 1.21 to 1.22 Å", "H10": "1 N at 1.03 Å, facing 1 N at 3.06 Å (N–H···N 120°, beyond van der Waals contact)", "H12": "1 N at 1.02 Å", "B": "3 H (1 at 1.21 and 2 at 1.22 Å) and 1 N at 1.59 Å", "N": "2 H at 1.02 and 1.03 Å (105° apart), 1 C at 1.48 Å and 1 B at 1.59 Å (C–N–B 115°)"}, "lowest_mixture_of_other_formulas": [{"formula": "CH4", "space_group": "I-43m", "share_of_atoms": 0.882, "formation_energy_eV_per_atom": -0.258, "structure_is_from": "the Materials Project"}, {"formula": "BN", "space_group": "P6_3/mmc", "share_of_atoms": 0.118, "formation_energy_eV_per_atom": -1.409, "structure_is_from": "the Materials Project"}], "energy_above_that_mixture_meV_per_atom": 174}, "measured": ["Measured at 93 K: a = 9.173 Å, b = 8.638 Å, c = 7.360 Å and β = 97.89° (Gainsford and Bowden, Acta Crystallographica E, 2009; COD 2221937). The relaxed volume is 6.8% smaller. In the measured cell, the relaxed fractional coordinates put every atom but H within 0.08 Å of its measured place, and every H within 0.23 Å. A measured place of H is often rough, above all where it was found with X-rays, which hardly see H and put it too near the atom that it is bonded to.", "Measured: volume 8.49 Å³/atom (93 K, diffraction)."], "structure": {"cell": {"a": 9.01, "b": 8.428, "c": 7.192, "beta": 99.56}, "sites": [["C", "4e", 0.0352, 0.1136, 0.298], ["C", "4e", 0.1555, 0.0015, 0.2494], ["C", "4e", 0.3052, 0.0861, 0.2608], ["H", "4e", 0.0221, 0.2162, 0.204], ["H", "4e", 0.0664, 0.158, 0.442], ["H", "4e", 0.0743, 0.5558, 0.2128], ["H", "4e", 0.122, 0.5475, 0.6073], ["H", "4e", 0.1697, 0.599, 0.8471], ["H", "4e", 0.2983, 0.1832, 0.1591], ["H", "4e", 0.3407, 0.1369, 0.4009], ["H", "4e", 0.3243, 0.0399, 0.802], ["H", "4e", 0.3749, 0.6112, 0.1038], ["H", "4e", 0.3971, 0.5681, 0.5903], ["H", "4e", 0.4261, 0.6682, 0.3763], ["H", "4e", 0.431, 0.6168, 0.8117], ["B", "4e", 0.412, 0.5594, 0.2622], ["N", "4e", 0.4267, 0.5214, 0.723]], "relaxed_in": "r²SCAN+rVV10", "before_relaxation": {"source": "a measured one from the Crystallography Open Database", "space_group": "P2_1/c", "cell": {"a": 9.173, "b": 8.638, "c": 7.36, "beta": 97.89}, "sites": [["C", "4e", 0.0353, 0.1126, 0.2877], ["C", "4e", 0.1571, 0.0042, 0.2472], ["C", "4e", 0.3036, 0.0845, 0.2585], ["H", "4e", 0.0273, 0.1991, 0.2008], ["H", "4e", 0.0582, 0.1525, 0.413], ["H", "4e", 0.0582, 0.5561, 0.2245], ["H", "4e", 0.1325, 0.5373, 0.63], ["H", "4e", 0.1647, 0.5779, 0.831], ["H", "4e", 0.2962, 0.1655, 0.1712], ["H", "4e", 0.3263, 0.1295, 0.3762], ["H", "4e", 0.333, 0.0297, 0.7937], ["H", "4e", 0.3825, 0.6031, 0.1169], ["H", "4e", 0.4046, 0.561, 0.614], ["H", "4e", 0.4196, 0.6575, 0.3603], ["H", "4e", 0.4308, 0.5971, 0.806], ["B", "4e", 0.4156, 0.5585, 0.2603], ["N", "4e", 0.4261, 0.52, 0.7256]]}}, "notes_on_the_results": {"notes": ["DFT reaches this structure both by itself and after a learned potential has taken the relaxation's first steps. No distortion of lower symmetry was looked for, except any that an order of spins or orbitals brings, so the crystal may be unstable against one.", "Its volume ends 7% smaller than in the measured structure from which it began. The calculation leaves out thermal and zero-point expansion.", "The strongest bonds, judged by their lengths, form separate C₃H₁₂BN groups, and the shortest contact between those is H–H at 1.81 Å. Between atoms other than H it is B–N at 3.31 Å.", "Another structure of this formula, a measured one (COD 4103911) in space group R3m, made of separate C₃H₁₂BN molecules whose atoms are bonded differently, lies 37 meV per atom above the crystal.", "No moments survive from a start with parallel spins.", "The band gap is direct, at Γ. The valence bands are as high at the zone-boundary point k = (0.5, 0, 0), to within 0.01 eV. Here k is in the reciprocal axes of the conventional cell."]}, "run_times": {"relaxation_and_ground_state": ["The learned potential PET-MAD, first guess at the structure, which DFT may not use (68 atoms): 39 s on 4 vCPUs (AMD EPYC).", "r²SCAN+rVV10 single point, 2 runs (68 atoms, 3×3×3 k-mesh, spin-polarised): 12 s each on 16 vCPUs (AMD EPYC).", "r²SCAN+rVV10 relaxation, 4 runs (68 atoms): from 13 s (12 k-points, 9 steps) to 21 s (3×3×3 k-mesh, 11 steps) on 16 vCPUs (AMD EPYC), summing to 60 s.", "r²SCAN+rVV10 single point with band energies, 2 runs (68 atoms, 24 k-points): 6 s (bands at 10 k-points) and 12 s (bands at 53 k-points) on 16 vCPUs (AMD EPYC).", "Together these used 30 vCPU-minutes."]}}